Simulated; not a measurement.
{"material": "amorphous SiO₂/largely crystalline HfO₂ with an oxide layer of 75% Ba and 25% Rb", "family": "dipole layers between amorphous silica and largely crystalline hafnia", "design": {"dopant": "Ba", "codopant": "Rb", "share": 25}, "added_cations_1e14_per_cm2": {"Ba": 5.44, "Rb": 1.81}, "method": "Learned potentials made this structure. NEP89 quenched the two films, and PET-MAD relaxed them, and then, with every mass set to 25 u, melted the middle of the stack at 5000 K, held it at 3200 K for 4.5 ps, cooled it to 1400 K in 9 ps and then to 100 K, and relaxed it. r²SCAN at 500 eV (PAW, Γ point, dipole correction) then relaxed it for up to 12 steps, towards 0.12 eV/Å. Atoms tagged 0 stayed where the potentials put them, and those tagged 2 moved as one body. The undoped stacks' and crystalline oxides' values were calculated beforehand in the DFT code, with the same PAW files. A threshold shift is the vacuum step of a blank, which is the same stack with a layer of HfO₂, less this stack's.", "check_against_measurements": "This method missed its check: for six elements, differences between mean shifts were 0.32 V off, where 0.25 was allowed and predicting no change gives 0.44. That supports a large change's direction, and not its size. The other quantities are unchecked. No measured shift was compared for Ba. No measured shift was compared for Rb.", "limits": "There is no silicon channel, gate metal or fixed charge, and the layer was put at the interface by hand. The potentials have no explicit long-range electrostatics. PET-MAD's energies favour large dipoles more than r²SCAN's do, so it probably exaggerates differences between layers. The slab's free faces can set its gap. The melt's height is fixed by an assumed volume for each oxide, which the added thickness mostly repeats.", "note": "This is one small glass. Its step scatters from glass to glass by 0.6 to 1.2 V, depending on the layer, so only the mean of many is a prediction. A state's shares are as the DFT code divides it among the atoms, and another division would give other shares.", "zero_of_the_shifts": "The blank only adds HfO₂ to HfO₂, which should shift nothing, yet its vacuum step lies 0.26 ± 0.05 V from that of the stack with no layer, for an unknown cause. So the zero of these shifts is unsure by about that much, and those from the blank were mostly more negative than the measured ones.", "threshold_shift_of_all_cells_V": {"mean": -1.419, "standard_error": 0.091, "cells": 123, "mean_from_the_stack_with_no_layer": -1.155}, "r2SCAN": {"vacuum_step_hafnia_less_silica_eV": -0.768, "slab_gap_eV": 3.533, "highest_filled_state_shares": {"O": 0.94, "Si": 0.05, "Hf": 0.0, "Ba": 0.01, "Rb": 0.0}, "lowest_empty_state_shares": {"O": 0.42, "Si": 0.0, "Hf": 0.58, "Ba": 0.0, "Rb": 0.0}, "threshold_shift_V": 0.001, "largest_force_left_eV_per_angstrom": 0.109, "dopants": {"Ba": {"effective_coordination_number": 5.93, "oxygen_bond_angstrom": 2.719, "share_of_its_oxygens_on_Si": 0.43, "share_of_its_oxygens_on_Hf": 0.67}, "Rb": {"effective_coordination_number": 4.46, "oxygen_bond_angstrom": 2.806, "share_of_its_oxygens_on_Si": 1.0, "share_of_its_oxygens_on_Hf": 0.0}}, "Si_O_Si_bridges": 43, "oxygens_on_one_Si": 10, "O_O_bonds": 0}, "structure_from_the_learned_potentials": {"cell_angstrom": [10.5, 10.5, 30.0], "elements": "O Si Si O O Si Si O O Si O O O O O O Si Si O O O O O Si O O O O O Si O O Si Si Si O O O O O Si O Si O O Si O Si O O O O O O Si Si Si O Si O Si O O O O O Si Si Si O O O O O Hf O O O O O Hf O Hf O Hf O O O O Hf O O O O O Hf O Hf Hf O Hf O O Hf Hf O O O O Hf O O Hf O O Hf Hf O Hf Hf O Hf Hf O O O Hf O O O O Hf O Hf O O Hf Hf O O O O O O Ba O O Ba Ba Ba Rb O Rb Ba O O O Ba O", "tags": "100010010110110111110011000011111010011100101100100110011100101100100111222212212121221211222221122221211212112212211212111111212112211222111111111111111111111", "positions_angstrom": [[8.255, 4.719, 11.697], [0.858, 0.258, 6.764], [0.683, 7.931, 6.416], [0.767, 7.976, 8.047], [5.803, 9.04, 12.156], [5.648, 7.048, 6.671], [1.409, 3.101, 6.829], [6.857, 9.2, 14.591], [6.904, 7.275, 5.619], [6.346, 9.699, 16.081], [2.652, 10.281, 12.311], [8.52, 2.298, 8.292], [3.317, 2.21, 12.271], [6.737, 0.927, 13.267], [2.857, 6.079, 8.136], [5.428, 8.631, 16.828], [2.41, 6.259, 12.368], [1.015, 4.706, 14.512], [2.078, 9.33, 14.713], [2.313, 8.591, 9.724], [10.346, 3.455, 6.571], [1.143, 9.414, 5.882], [1.787, 3.841, 10.887], [2.046, 9.038, 13.142], [4.306, 6.373, 6.015], [8.108, 4.556, 7.07], [7.948, 8.412, 7.703], [8.141, 2.042, 5.819], [0.472, 8.813, 12.722], [8.302, 2.918, 9.811], [8.468, 9.498, 12.435], [2.188, 6.323, 10.769], [6.923, 9.883, 13.053], [8.178, 8.204, 6.083], [9.701, 8.733, 11.681], [1.36, 10.481, 8.287], [1.685, 6.778, 5.888], [1.357, 1.388, 10.651], [6.422, 9.22, 9.704], [1.185, 5.946, 13.399], [8.206, 0.493, 6.372], [6.148, 6.028, 7.819], [5.823, 8.144, 10.791], [6.993, 0.261, 7.467], [3.369, 4.919, 12.598], [2.893, 0.948, 11.175], [1.627, 2.932, 8.416], [8.802, 3.104, 6.895], [10.23, 9.351, 10.239], [5.395, 8.51, 7.4], [6.852, 3.969, 9.321], [6.786, 6.89, 11.109], [4.499, 7.411, 10.122], [9.749, 0.4, 6.886], [2.838, 5.842, 6.542], [0.974, 2.814, 9.925], [8.23, 6.113, 10.96], [9.364, 7.184, 11.463], [6.639, 9.308, 8.136], [1.596, 1.596, 6.196], [2.46, 3.575, 12.314], [2.412, 4.269, 6.256], [3.977, 0.828, 10.09], [7.858, 1.961, 10.943], [9.667, 7.594, 5.893], [8.064, 9.692, 5.377], [2.982, 7.1, 9.576], [0.899, 9.18, 9.138], [7.376, 5.182, 8.388], [8.424, 6.001, 9.309], [9.943, 3.285, 10.01], [2.974, 7.693, 12.872], [4.576, 6.496, 22.811], [4.246, 8.245, 24.622], [3.097, 9.996, 24.196], [7.055, 4.746, 24.576], [8.522, 1.403, 20.781], [9.499, 8.249, 24.619], [7.097, 9.999, 22.616], [4.354, 3.35, 16.15], [0.434, 1.246, 23.09], [0.942, 7.615, 17.323], [5.69, 4.745, 23.098], [8.354, 4.179, 20.163], [3.1, 2.995, 24.194], [1.802, 4.751, 24.572], [1.424, 3.36, 13.556], [7.103, 6.49, 22.614], [10.075, 10.416, 18.647], [9.544, 10.065, 20.562], [4.573, 2.996, 22.803], [4.572, 9.999, 22.812], [9.825, 6.499, 22.806], [1.801, 1.246, 24.562], [9.498, 4.751, 24.623], [8.801, 1.238, 17.321], [4.621, 8.221, 20.982], [8.353, 6.496, 24.199], [5.688, 1.248, 23.101], [9.496, 1.242, 24.618], [8.352, 2.997, 24.204], [3.237, 4.911, 20.837], [1.848, 3.0, 22.61], [10.139, 3.09, 20.438], [5.759, 2.365, 17.091], [7.104, 2.996, 22.618], [2.0, 2.788, 19.691], [9.824, 3.0, 22.814], [0.495, 1.141, 20.946], [1.368, 1.141, 18.763], [9.818, 9.996, 22.801], [7.057, 8.246, 24.568], [2.867, 3.915, 17.542], [1.848, 9.993, 22.609], [1.852, 6.496, 22.61], [6.952, 2.687, 20.432], [8.067, 6.492, 20.502], [4.242, 1.25, 24.622], [4.434, 6.207, 19.975], [3.1, 6.495, 24.197], [3.957, 5.588, 18.137], [3.777, 3.079, 20.684], [0.893, 6.669, 18.995], [4.502, 2.943, 18.758], [0.32, 4.789, 21.038], [0.606, 8.581, 20.889], [0.439, 4.75, 23.095], [6.422, 6.669, 19.557], [1.805, 8.248, 24.566], [1.178, 4.912, 18.215], [9.39, 6.57, 19.076], [8.352, 9.995, 24.198], [7.054, 1.25, 24.577], [2.716, 9.012, 20.828], [8.257, 8.535, 20.595], [4.245, 4.742, 24.617], [0.438, 8.25, 23.091], [5.686, 8.247, 23.098], [9.995, 4.545, 14.898], [5.364, 1.51, 21.02], [5.668, 4.37, 20.911], [2.795, 10.374, 19.472], [2.15, 1.931, 17.164], [2.691, 7.405, 19.646], [6.096, 9.58, 19.318], [5.468, 0.629, 16.15], [6.936, 1.67, 18.676], [3.312, 7.316, 16.185], [9.174, 4.757, 17.204], [8.872, 2.495, 13.282], [5.785, 3.408, 11.881], [9.855, 0.933, 15.776], [4.858, 2.184, 8.075], [10.004, 8.921, 15.598], [2.112, 4.804, 15.696], [7.619, 2.755, 16.45], [10.04, 2.501, 18.48], [3.106, 1.282, 14.883], [7.706, 9.992, 16.971]]}, "structure_after_r2SCAN": {"cell_angstrom": [10.5, 10.5, 30.0], "elements": "O Si Si O O Si Si O O Si O O O O O O Si Si O O O O O Si O O O O O Si O O Si Si Si O O O O O Si O Si O O Si O Si O O O O O O Si Si Si O Si O Si O O O O O Si Si Si O O O O O Hf O O O O O Hf O Hf O Hf O O O O Hf O O O O O Hf O Hf Hf O Hf O O Hf Hf O O O O Hf O O Hf O O Hf Hf O Hf Hf O Hf Hf O O O Hf O O O O Hf O Hf O O Hf Hf O O O O O O Ba O O Ba Ba Ba Rb O Rb Ba O O O Ba O", "tags": "100010010110110111110011000011111010011100101100100110011100101100100111222212212121221211222221122221211212112212211212111111212112211222111111111111111111111", "positions_angstrom": [[8.265, 4.693, 11.64], [0.858, 0.258, 6.764], [0.683, 7.931, 6.416], [0.767, 7.976, 8.047], [5.716, 8.978, 12.113], [5.648, 7.048, 6.671], [1.409, 3.101, 6.829], [6.854, 9.116, 14.464], [6.904, 7.275, 5.619], [6.327, 9.616, 15.938], [2.608, 10.276, 12.217], [8.52, 2.298, 8.292], [3.353, 2.212, 12.114], [6.593, 0.876, 13.187], [2.857, 6.079, 8.136], [5.42, 8.551, 16.694], [2.339, 6.238, 12.268], [0.973, 4.655, 14.347], [2.039, 9.312, 14.616], [2.31, 8.601, 9.727], [10.346, 3.455, 6.571], [1.143, 9.414, 5.882], [1.775, 3.854, 10.816], [1.983, 9.035, 13.046], [4.306, 6.373, 6.015], [8.108, 4.556, 7.07], [7.948, 8.412, 7.703], [8.141, 2.042, 5.819], [0.403, 8.847, 12.659], [8.275, 2.921, 9.814], [8.388, 9.512, 12.31], [2.115, 6.315, 10.678], [6.854, 9.846, 12.958], [8.178, 8.204, 6.083], [9.641, 8.742, 11.618], [1.36, 10.481, 8.287], [1.685, 6.778, 5.888], [1.321, 1.395, 10.62], [6.425, 9.19, 9.7], [1.086, 5.892, 13.235], [8.206, 0.493, 6.372], [6.148, 6.028, 7.819], [5.794, 8.096, 10.751], [6.993, 0.261, 7.467], [3.345, 4.936, 12.508], [2.871, 0.935, 11.07], [1.627, 2.932, 8.416], [8.802, 3.104, 6.895], [10.195, 9.358, 10.191], [5.395, 8.51, 7.4], [6.852, 3.969, 9.321], [6.762, 6.848, 11.075], [4.48, 7.37, 10.079], [9.749, 0.4, 6.886], [2.838, 5.842, 6.542], [0.937, 2.82, 9.901], [8.224, 6.098, 10.933], [9.332, 7.186, 11.439], [6.639, 9.308, 8.136], [1.596, 1.596, 6.196], [2.48, 3.565, 12.216], [2.412, 4.269, 6.256], [3.919, 0.761, 9.959], [7.807, 1.927, 10.902], [9.667, 7.594, 5.893], [8.064, 9.692, 5.377], [2.959, 7.102, 9.54], [0.899, 9.18, 9.138], [7.376, 5.182, 8.388], [8.43, 6.006, 9.284], [9.914, 3.294, 9.998], [2.884, 7.675, 12.781], [4.536, 6.411, 22.447], [4.206, 8.16, 24.258], [3.058, 9.91, 23.832], [7.015, 4.661, 24.212], [8.487, 1.295, 20.411], [9.46, 8.163, 24.256], [7.058, 9.914, 22.253], [4.322, 3.29, 15.796], [0.394, 1.161, 22.726], [0.943, 7.48, 17.111], [5.651, 4.66, 22.734], [8.361, 4.122, 19.823], [3.061, 2.91, 23.83], [1.763, 4.666, 24.208], [1.443, 3.304, 13.443], [7.064, 6.405, 22.251], [10.075, 10.335, 18.273], [9.534, 9.977, 20.194], [4.534, 2.911, 22.439], [4.532, 9.913, 22.448], [9.785, 6.414, 22.443], [1.762, 1.161, 24.198], [9.459, 4.666, 24.259], [8.747, 1.214, 17.01], [4.626, 8.137, 20.645], [8.314, 6.411, 23.836], [5.649, 1.163, 22.737], [9.457, 1.156, 24.254], [8.312, 2.912, 23.841], [3.214, 4.818, 20.445], [1.808, 2.915, 22.246], [10.172, 3.025, 20.069], [5.716, 2.335, 16.766], [7.064, 2.911, 22.254], [1.939, 2.684, 19.383], [9.784, 2.915, 22.45], [0.463, 1.05, 20.594], [1.346, 1.049, 18.413], [9.778, 9.911, 22.437], [7.018, 8.16, 24.204], [2.823, 3.87, 17.228], [1.808, 9.908, 22.245], [1.813, 6.41, 22.246], [6.963, 2.648, 20.103], [8.055, 6.428, 20.196], [4.203, 1.165, 24.258], [4.453, 6.125, 19.63], [3.061, 6.41, 23.834], [3.976, 5.491, 17.802], [3.732, 2.985, 20.335], [0.888, 6.52, 18.778], [4.442, 2.856, 18.414], [0.299, 4.749, 20.675], [0.6, 8.477, 20.522], [0.399, 4.665, 22.731], [6.44, 6.559, 19.212], [1.765, 8.163, 24.203], [1.11, 4.782, 17.936], [9.384, 6.532, 18.783], [8.312, 9.91, 23.834], [7.015, 1.165, 24.213], [2.706, 8.916, 20.475], [8.242, 8.466, 20.289], [4.205, 4.656, 24.253], [0.398, 8.164, 22.728], [5.647, 8.162, 22.734], [9.969, 4.439, 14.757], [5.357, 1.439, 20.654], [5.643, 4.307, 20.563], [2.776, 10.295, 19.139], [2.108, 1.886, 16.841], [2.717, 7.323, 19.296], [6.079, 9.628, 19.122], [5.438, 0.535, 15.974], [6.95, 1.715, 18.32], [3.295, 7.294, 15.979], [8.988, 4.763, 16.969], [8.85, 2.348, 13.281], [5.83, 3.449, 11.991], [9.741, 0.86, 15.432], [4.881, 2.208, 8.058], [9.977, 8.822, 15.531], [2.102, 4.832, 15.478], [7.571, 2.694, 16.058], [10.013, 2.427, 18.132], [3.163, 1.184, 14.641], [7.683, 9.931, 16.817]]}, "run_times": ["melt and quench of 2 cells with the learned potential PET-MAD, 64 runs (159 atoms): 1,761 to 6,635 s each on 4 vCPUs (AMD EPYC, Intel Xeon).", "r²SCAN relaxation, 123 runs (159 atoms): 126 to 4,817 s each on 16 vCPUs (AMD EPYC, Intel Xeon).", "HSE06 single point, 4 runs (159 atoms): 655 to 1,001 s each on 16 vCPUs (Intel Xeon)."]}